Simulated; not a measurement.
{"formula": "Cu2InBSe4", "space_group": "I-4", "property": "Seebeck coefficient against doping and temperature", "of": {"carriers": "holes"}, "method": {"name": "Boltzmann equation at a constant relaxation time, on r²SCAN's bands with spin–orbit coupling", "program": "The DFT code and BoltzTraP2 26.3.1", "known_error": "In our tests on 18 doped crystals with gaps under 1 eV in r²SCAN, it missed 76 measured coefficients by 24 μV/K in the median, and nine in ten by under 100."}, "notes": ["BoltzTraP2 interpolated the bands from 330 k-points that symmetry leaves distinct, and misses further points near the edges by about 2 meV.", "Each mass is that of one parabolic band with as many holes and the same conductivity or Seebeck coefficient. Those are of the holes alone, and count the undoped crystal's own among them.", "The values without an axis are for grains of all orientations side by side.", "While one sign of carrier conducts, the coefficient depends on how the relaxation time changes with energy, and not on its length. The second set of values has scattering in proportion to the density of states, which in doped crystals missed measurements by more, nearly always falling short, and sometimes had the wrong sign.", "Doping only moves the Fermi level in the static crystal's bands, which is crude at 10²¹ per cm³. Phonon drag and polarons are left out, and whether the crystal can be so doped or so heated isn't calculated.", "The remaining notes are on the crystal's structure and ground state.", "r²SCAN puts Cu's and Ag's filled d levels too high, so such a compound's gap is typically 0.6 to 1.1 eV too narrow, and can close."], "caution": "Some of these results are doubtful; see the notes after them.", "structure": {"cell": {"a": 5.515, "c": 10.827}, "sites": [["Cu", "2a", 0, 0, 0], ["Cu", "2c", 0, 0.5, 0.25], ["In", "2b", 0, 0, 0.5], ["B", "2d", 0, 0.5, 0.75], ["Se", "8g", 0.2059, 0.2615, 0.8579]], "relaxed_in": "r²SCAN", "starting_structure": "a calculated one from the Open Quantum Materials Database"}, "values": {"net_doping_per_cm3": [1e+18, 1e+19, 1e+20, 1e+21], "seebeck_coefficient_microvolt_per_K": {"300 K": [604, 408, 226, 100], "600 K": [728, 531, 336, 162], "900 K": [435, 580, 388, 198]}, "seebeck_coefficient_with_scattering_by_density_of_states_microvolt_per_K": {"300 K": [502, 308, 135, 27], "600 K": [596, 428, 236, 83], "900 K": [-558, 159, 303, 135]}, "seebeck_coefficient_by_axis_microvolt_per_K": {"a": {"300 K": [602, 406, 224, 104], "600 K": [730, 533, 338, 165], "900 K": [407, 582, 390, 201]}, "c": {"300 K": [608, 411, 228, 94], "600 K": [725, 527, 332, 156], "900 K": [488, 577, 383, 194]}}, "conductivity_over_relaxation_time_1e18_per_ohm_m_s": {"300 K": [0.027, 0.27, 2.7, 23], "600 K": [0.023, 0.23, 2.2, 20], "900 K": [0.025, 0.19, 1.8, 17]}, "conductivity_over_relaxation_time_by_axis_1e18_per_ohm_m_s": {"a": {"300 K": [0.025, 0.25, 2.5, 22], "600 K": [0.021, 0.21, 2.1, 19], "900 K": [0.024, 0.18, 1.7, 16]}, "c": {"300 K": [0.031, 0.31, 3.1, 27], "600 K": [0.026, 0.26, 2.5, 22], "900 K": [0.026, 0.21, 2.0, 18]}}, "undoped_seebeck_coefficient_microvolt_per_K": {"600 K": -573, "900 K": -381}, "undoped_seebeck_coefficient_with_scattering_by_density_of_states_microvolt_per_K": {"600 K": -716, "900 K": -449}, "undoped_seebeck_coefficient_by_axis_microvolt_per_K": {"a": {"600 K": -594, "900 K": -395}, "c": {"600 K": -523, "900 K": -348}}, "undoped_conductivity_over_relaxation_time_1e18_per_ohm_m_s": {"600 K": 0.00097, "900 K": 0.036}, "undoped_conductivity_over_relaxation_time_by_axis_1e18_per_ohm_m_s": {"a": {"600 K": 0.001, "900 K": 0.037}, "c": {"600 K": 0.00088, "900 K": 0.032}}, "undoped_carriers_of_each_sign_per_cm3": {"600 K": 4500000000000000.0, "900 K": 1.9e+17}, "fermi_level_below_the_valence_band_top_eV": {"300 K": [-0.1, -0.04, 0.03, 0.13], "600 K": [-0.29, -0.17, -0.05, 0.1], "900 K": [-0.5, -0.32, -0.14, 0.06]}, "conductivity_mass_in_electron_masses": {"300 K": [1.0, 1.0, 1.1, 1.2], "600 K": [1.2, 1.2, 1.3, 1.4], "900 K": [1.5, 1.5, 1.5, 1.7]}, "seebeck_mass_in_electron_masses": {"300 K": [2.4, 2.4, 2.6, 3.6], "600 K": [3.1, 3.1, 3.1, 3.4], "900 K": [3.1, 3.1, 3.2, 3.1]}, "highest_power_factor_over_relaxation_time_1e10_W_per_m_K2_s": {"300 K": 23, "600 K": 52, "900 K": 65}, "doping_at_that_power_factor_per_cm3": {"300 K": 1e+21, "600 K": 1e+21, "900 K": 1e+21}, "seebeck_coefficient_at_that_power_factor_microvolt_per_K": {"300 K": 100, "600 K": 162, "900 K": 198}, "gap_of_these_bands_eV": 0.91}, "ground_state": {"method": "r²SCAN", "program": "dft", "energy_above_hull_meV_per_atom": 51, "magnetic_order": "none"}, "notes_on_the_results": {"notes": ["The undoped crystal's own electrons and holes change the coefficient by 10 μV/K or more up to 10¹⁸ per cm³ at 900 K, and the second set's often at heavier doping and lower temperature too. Those values hang on the gap, and on giving electrons and holes the same relaxation time. r²SCAN usually makes a gap too narrow. HSE06 gives these bands a gap of 1.63 eV.", "The bands have a gap of 0.91 eV, against a gap of 0.97 eV without spin–orbit coupling.", "Within 0.3 eV of their top, the valence bands have maxima at Γ (one valley), at Γ (one valley, 0.02 eV lower), at a point near k = (0.54, 0, 0.01) (4 valleys, in one spin–orbit branch, 0.13 eV lower), at a point near k = (0.01, 0.54, 0) (4 valleys, in one spin–orbit branch, 0.15 eV lower) and further off at other points. Here k is in the reciprocal axes of the conventional cell. Valleys with a barrier of under 15 meV between them count as one. Where the coupling parts the spins, a valley that is named for a point may lie beside it.", "The undoped values hang on the gap, and the coefficient above all on the assumption that electrons and holes have the same relaxation time. At 600 K they hold only for a perfect crystal, since a real one's defects can outnumber so few carriers. At 600 K the coefficient can be tens of μV/K off, since the sums count no state over 18 kT from the Fermi level. At 300 K the gap is too wide for the sums to give them.", "The highest power factor is sought among the dopings of 10¹⁷ to 10²¹ per cm³ that give the coefficient the carriers' own sign, and leave the Fermi level within 0.5 eV of the gap. At 300, 600 and 900 K it is still rising at one of those limits."]}, "run_times": {"this_property": ["r²SCAN+SOC single point with band energies, 4 runs (8 atoms, 128 k-points): from 13 s (bands at 15 k-points) to 36 s (bands at 150 k-points) on 16 vCPUs (AMD EPYC), summing to 1.7 min.", "BoltzTraP2, band interpolation and Boltzmann transport (8 atoms, 14 bands, 330 irreducible k-points): 22 s on 4 vCPUs (AMD EPYC).", "BoltzTraP2, band interpolation and search for valleys (8 atoms, 14 bands, 330 irreducible k-points): 16 s on 4 vCPUs (AMD EPYC).", "Together these used 29 vCPU-minutes."]}}